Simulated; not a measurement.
{"formula": "TlIrIO6", "space_group": "P312", "property": "a calculation that gave no result", "of": {"calculation": "magnetocrystalline anisotropy", "settings": {"functional": "r2SCAN", "self-consistent": false}}, "method": {"name": "magnetocrystalline anisotropy, for the crystal as relaxed in r²SCAN", "program": "dft"}, "notes": ["The remaining notes are on the crystal's structure and ground state.", "The magnetic orders were compared without spin–orbit coupling, which is strong on Ir, and can change which is lowest.", "r²SCAN can choose the wrong magnetic order, or give one to a crystal that really has none."], "caution": "The crystal's structure or ground state is in some doubt; see the notes after the results.", "structure": {"cell": {"a": 5.228, "c": 6.205}, "sites": [["Tl", "1a", 0, 0, 0], ["Ir", "1d", "1/3", "2/3", 0.5], ["I", "1f", "2/3", "1/3", 0.5], ["O", "6l", 0.3781, 0.0072, 0.6732]], "relaxed_in": "r²SCAN", "starting_structure": "a calculated one, made by putting other elements into a structure from the Materials Project or the Crystallography Open Database and relaxing it with the learned potential PET-OMat"}, "ground_state": {"method": "r²SCAN", "program": "dft", "energy_above_hull_meV_per_atom": 102, "magnetic_order": "antiferromagnetic"}, "notes_on_the_results": {"notes": ["The anisotropy is not settled, since second variation couldn't be solved, and self-consistent runs alone aren't made for an order of so low a symmetry. The finest k-mesh has 50 points, with a smearing of 0.05 eV.", "The remaining notes are on the crystal's structure and ground state.", "A distortion to a lower symmetry strains the crystal by up to 1.8% and shifts atoms by up to 0.06 Å, which is averaged out in the structure that is given.", "Without a U, the gap in r²SCAN of a compound with moments on an open d shell can be several times too narrow."]}, "run_times": {"this_calculation": ["r²SCAN single point with force-theorem magnetic anisotropy, stopped by an error (18 atoms, 50 k-points, spin-polarised): 1.7 min on 16 vCPUs (Intel Xeon).", "r²SCAN single point (18 atoms, 50 k-points, spin-polarised): 2.4 min on 4 vCPUs (Intel Xeon).", "pymatgen, Ewald sums of magnetic dipoles: 1 s on 4 vCPUs (AMD EPYC).", "Together these used 37 vCPU-minutes."]}}